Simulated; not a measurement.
{"formula": "CeNi9Si4", "space_group": "I4/mcm", "property": "altermagnetism and spin splitting", "method": {"name": "r²SCAN", "program": "dft", "known_error": "Its classing of a given order agreed with a second analysis for all 137 antiferromagnets in our tests, so it is as sure as the calculated order and structure."}, "notes": ["The remaining notes are on the crystal's structure and ground state.", "r²SCAN leaves the 4f electron of trivalent Ce at the Fermi level, which can make an insulator a metal. A partly filled 4f shell has several states in r²SCAN, and a calculation can end in one that is up to 0.1 eV per atom above the lowest.", "r²SCAN can give a metal moments that are too large, or that the real one lacks, and can choose the wrong order."], "caution": "The crystal's structure or ground state is in some doubt; see the notes after the results.", "values": {"is_altermagnet": false, "largest_spin_moment_within_a_sphere_μB": 0.75}, "structure": {"cell": {"a": 7.768, "c": 11.304}, "sites": [["Ce", "4a", 0, 0, 0.25], ["Ni", "4d", 0, 0.5, 0], ["Ni", "16k", 0.0686, 0.2044, 0], ["Ni", "16l", 0.1304, 0.6304, 0.315], ["Si", "16l", 0.1709, 0.6709, 0.1169]], "relaxed_in": "r²SCAN", "starting_structure": "a measured one from the Crystallography Open Database"}, "ground_state": {"method": "r²SCAN", "program": "dft", "energy_above_hull_meV_per_atom": 0, "magnetic_order": "antiferromagnetic", "kind_of_order_is_decided_in_this_method": false}, "notes_on_the_results": {"notes": ["In the calculated order, spins are opposed in half of the Ce–Ce pairs at 5.49 Å and in none at 5.65 Å. The real crystal's pattern can be another.", "It isn't an altermagnet, since a translation takes one spin's atoms to the other's, which makes the two spins' bands the same at every k-point. None of the orders that were searched is one.", "The remaining notes are on the crystal's structure and ground state.", "The magnetic order is undecided, since the lowest states are too close to rank with confidence."]}}